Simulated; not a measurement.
{"formula": "SiC6N4H8F6", "space_group": "Cmmm", "property": "relaxed structure and formation energy", "method": {"name": "r²SCAN+rVV10", "program": "dft", "known_error": "On molecular and organic crystals with hydrogen in our tests, none with a Hubbard U, it put 14 formation energies 0.1 eV per atom below their measured enthalpies, and made volumes 5% too small, on average. Its competing phases and elements may have used any of our builds. Put on one zero, their energies agreed within 0.13 meV per atom in nine of ten, but about one magnetic run in fifty ended in another state."}, "notes": ["The hull is built from a list of measured and predicted phases of these elements, in the same method. Most of those were relaxed by a learned potential and then loosely by DFT, which in a few left the potential's cell as it was.", "The formation energy leaves out zero-point energy, which matters with so much hydrogen, and in our tests those of compounds rich in N–H bonds lay 0.06 to 0.19 eV per atom below their measured enthalpies.", "The cohesive energy is relative to free atoms, and not to free molecules.", "An organic compound can lie far above the hull and still keep, since its bonds change only over high barriers.", "A label such as C1 counts that element's sites, in the structure's order.", "Our list of phases has no other structure of this formula, so none was compared.", "In a crystal of molecules, the gap in r²SCAN+rVV10 was typically 35 to 45% narrower than by G₀W₀ in our tests."], "values": {"formation_energy_eV_per_atom": -1.008, "energy_above_hull_meV_per_atom": 196, "cohesive_energy_eV_per_atom": 4.78, "band_gap_eV": 3.67, "gap_is_direct": false, "least_direct_gap_eV": 3.69, "density_g_per_cm3": 2.05, "volume_Å3_per_atom": 9.02, "magnetic_order": "none", "dimensions_of_bonding": 0, "is_polar": false, "nearest_neighbours_Å": {"N–H": 1.03, "C–H": 1.08, "C–C": 1.4, "Si–F": 1.67, "H–F": 1.7}, "neighbours": {"Si": "6 F (2 at 1.67, 2 at 1.68 and 2 at 1.74 Å) [SiF₆ octahedron]", "C1": "3 C (2 at 1.40 and 1 at 1.45 Å)", "C2": "1 H at 1.08 Å, 1 N at 1.33 Å and 1 C at 1.40 Å (N–C–C 108°)", "N": "1 H at 1.03 Å, 1 C at 1.33 Å and 1 N at 1.34 Å (C–N–N 109°)", "H1": "1 N at 1.03 Å, facing 1 F at 1.70 Å (N–H···F 164°)", "H2": "1 C at 1.08 Å", "F1 and F2": "1 Si at 1.67 to 1.68 Å", "F3": "2 H at 1.70 Å (bonded to other atoms) and 1 Si at 1.74 Å"}, "lowest_mixture_of_other_formulas": [{"formula": "(NH4)2SiF6", "space_group": "P6_3mc", "share_of_atoms": 0.68, "formation_energy_eV_per_atom": -1.766, "structure_is_from": "the Materials Project"}, {"formula": "C", "share_of_atoms": 0.24}, {"formula": "N2", "space_group": "P4_2/mnm", "share_of_atoms": 0.08, "formation_energy_eV_per_atom": -0.047, "structure_is_from": "the Materials Project"}], "energy_above_that_mixture_meV_per_atom": 196}, "measured": ["Measured at an unlisted temperature: a = 6.540 Å, b = 10.739 Å and c = 6.740 Å (Boldog et al., Crystal Growth & Design, 2009; COD 4509506). The relaxed volume is 4.7% smaller. In the measured cell, the relaxed fractional coordinates put every atom but H within 0.10 Å of its measured place, and every H within 0.28 Å. A measured place of H is often rough, above all where it was found with X-rays, which hardly see H and put it too near the atom that it is bonded to.", "Measured: volume 9.47 Å³/atom (293 K, diffraction)."], "structure": {"cell": {"a": 6.262, "b": 10.718, "c": 6.721}, "sites": [["Si", "2a", 0, 0, 0], ["C", "4j", 0, 0.4326, 0.5], ["C", "8n", 0, 0.3538, 0.3343], ["N", "8n", 0, 0.2366, 0.4003], ["H", "8n", 0, 0.1537, 0.3231], ["H", "8n", 0, 0.3746, 0.1775], ["F", "4g", 0.2673, 0, 0], ["F", "4i", 0, 0.1571, 0], ["F", "4k", 0, 0, 0.2586]], "relaxed_in": "r²SCAN+rVV10", "before_relaxation": {"source": "a measured one from the Crystallography Open Database", "space_group": "Cmmm", "cell": {"a": 6.54, "b": 10.739, "c": 6.74}, "sites": [["Si", "2a", 0, 0, 0], ["C", "4j", 0, 0.4323, 0.5], ["C", "8n", 0, 0.3541, 0.3366], ["N", "8n", 0, 0.2371, 0.4017], ["H", "8n", 0, 0.174, 0.349], ["H", "8n", 0, 0.376, 0.206], ["F", "4g", 0.2526, 0, 0], ["F", "4i", 0, 0.1545, 0], ["F", "4k", 0, 0, 0.2556]]}}, "notes_on_the_results": {"notes": ["DFT reaches this structure both by itself and after a learned potential has taken the relaxation's first steps. No distortion of lower symmetry was looked for, except any that an order of spins or orbitals brings, so the crystal may be unstable against one.", "The strongest bonds, judged by their lengths, form separate C₆H₈N₄ and SiF₆ groups, and the shortest contact between those is H–F at 1.70 Å. Between atoms other than H it is N–F at 2.71 Å.", "The formation energy is relative to diamond Si, graphite, N₂ molecules, H₂ molecules and F₂ molecules.", "The relaxed crystal is itself among the listed phases, and the Materials Project or the COD lists a sample in its space group.", "No moments survive from a start with parallel spins.", "The band gap is indirect, from Γ to the zone-boundary point k = (0, 0, 0.5). The least direct gap lies at the zone-boundary point k = (0, 0, 0.5). Here k is in the reciprocal axes of the conventional cell."]}, "run_times": {"relaxation_and_ground_state": ["r²SCAN+rVV10 single point (25 atoms, 48 k-points, spin-polarised): 11 s on 4 vCPUs (AMD EPYC).", "r²SCAN+rVV10 single point (25 atoms, 48 k-points, spin-polarised): 7 s on 16 vCPUs (AMD EPYC).", "r²SCAN+rVV10 relaxation, 4 runs (25 atoms): from 7 s (180 k-points, 2 steps) to 13 s (48 k-points, 11 steps) on 16 vCPUs (AMD EPYC), summing to 39 s.", "r²SCAN+rVV10 single point with band energies, 2 runs (25 atoms, 48 k-points): 6 s (bands at 16 k-points) and 9 s (bands at 70 k-points) on 16 vCPUs (AMD EPYC).", "Together these used 17 vCPU-minutes."]}}